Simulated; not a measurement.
{"formula": "NiRh", "space_group": "C2/m", "property": "optical response and colour of a metal", "method": {"name": "r²SCAN", "program": "dft", "known_error": "In our tests on 21 metals, its reflectance near 633 nm missed the measured one by 4 percentage points in the median, but by 19 to 28 in copper, TiN and AuAl₂, and in an earlier test by 38 in VN."}, "notes": ["The spectrum is that of independent particles, without local fields or spin–orbit coupling. The free electrons' damping isn't calculated, but taken as 0.1 eV. The transitions between bands are smeared by 0.1 eV, and their lifetimes, which would smooth peaks and dips, are left out.", "A reflectance is a flat surface's at normal incidence, and the colour is that of its mirror reflection in daylight. They and ε are means over polarisations. The film is free-standing and has that mean ε, and the sunlight is AM1.5G. The sphere is far smaller than the wavelength, and a value for a range is a mean over photon energy.", "These are the figures of the magnetic order that is given, and can change much with that order. The plasma energy and colour can be far off if the moments are false.", "The lowest plasmon is taken as the first energy at which ε₁ rises through zero with an ε₂ under 2, or under 5 if that zero is sharp. The strongest peak of energy loss can lie far higher. Over 8 eV ε₁ often grazes zero, so the plasmon can be many eV wide, and another zero could have counted. Its energy hasn't been tested against measurement.", "The remaining notes are on the crystal's structure and ground state.", "r²SCAN can give a metal moments that are too large, or that the real one lacks, and can choose the wrong order."], "caution": "The crystal's structure or ground state is in some doubt; see the notes after the results.", "values": {"unscreened_plasma_energy_of_free_electrons_eV": 6.01, "least_unscreened_plasma_energy_over_polarisations_eV": 4.97, "polarisation_of_plasmon_and_onset": "in the direction in which the crystal conducts best", "lowest_plasmon_eV": 23.88, "interband_onset_eV": null, "reflectance_percent": {"450 nm": 71, "550 nm": 71, "633 nm": 73, "650 nm": 73}, "permittivity_at_633_nm": {"ε1": -19, "ε2": 30}, "interband_ε2": {"0.5 eV": 106, "0.75 eV": 78, "1 eV": 62, "1.25 eV": 56, "1.5 eV": 44, "2 eV": 29, "3 eV": 14, "5 eV": 5.0}, "plasmonic_quality_−ε1/ε2_at_633_nm": 0.64, "colour_CIELAB": {"L*": 88, "a*": 2, "b*": 0, "C*": 2}, "sunlight_absorbed_by_an_opaque_piece_percent": 25, "daylight_through_a_10_nm_film_percent": 14, "width_of_hyperbolic_range_eV": 0.0, "absorption_of_a_small_sphere_in_water_um2_per_um3": {"400 to 700 nm": 9.6, "700 to 1350 nm": 2.5}, "mean_interband_ε2_from_800_to_2500_nm": 66}, "structure": {"cell": {"a": 8.644, "b": 2.622, "c": 4.457, "beta": 100.55}, "sites": [["Ni", "4i", 0.1275, 0, 0.3781], ["Rh", "4i", 0.377, 0, 0.1339]], "relaxed_in": "r²SCAN", "starting_structure": "a calculated one from the Alexandria database"}, "ground_state": {"method": "r²SCAN", "program": "dft", "energy_above_hull_meV_per_atom": 33, "magnetic_order": "ferromagnetic"}, "notes_on_the_results": {"notes": ["The free electrons' plasma energy is 6.01 eV (6.9 along b, 6.0 nearly perpendicular to the ab plane and 5.0 at 4° from a). The plasmon is given for light polarised in the direction in which the crystal conducts best. That polarisation's ε₁ first rises through zero at 8.74 eV, but with an ε₂ of 2.2 that is too damped to count as a plasmon. With such a loss a zero counts only if its width is under a fifth of its energy, and this one's width is 3.85 eV. The lowest zero that is sharp, or has little loss, is the plasmon at 23.88 eV.", "For light polarised in the direction in which the crystal conducts best, the ε₂ of the transitions between bands is already over 1 at 0.3 eV, the lowest energy that is looked at, so no onset is given. A clear window, in which it stays under 1 just above the plasmon, is looked for only where the plasmon lies under 5 eV.", "At 633 nm, depending on the polarisation, the reflectance runs from 72 to 75%, a contrast of 3 points.", "The absorption of a small sphere of it in water has no strong, clear peak between 0.5 and 5 eV, but rises to 104 μm² per μm³ by 5 eV. The sphere's plasmon needs ε₁ near −3.5 and a small ε₂.", "The remaining notes are on the crystal's structure and ground state.", "The ground state leaves out spin–orbit coupling, which is strong on Rh, and can change or remove the moments, and with them the order and any gap."]}, "run_times": {"this_property": ["r²SCAN single point with independent-particle optics (4 atoms, 4,320 k-points, 2,160-point k-mesh for the optics, 75 bands, k·p interpolation between the k-points, spin-polarised): 68 s on 16 vCPUs (AMD EPYC)."]}}